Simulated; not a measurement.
{"formula": "CrFe4Rh5", "space_group": "P4/mmm", "property": "relaxed structure and formation energy", "method": {"name": "r²SCAN", "program": "dft", "known_error": "On magnetic metals in our tests, it missed measured formation enthalpies by 0.08 eV per atom and volumes by 2% on average. Its competing phases and elements may have used any of our builds. Put on one zero, their energies agreed within 0.13 meV per atom in nine of ten, but about one magnetic run in fifty ended in another state."}, "notes": ["A learned potential took the relaxation's first steps, and DFT finished it. No distortion of lower symmetry was looked for, except any that an order of spins or orbitals brings, so the crystal may be unstable against one.", "The hull is built from a list of measured and predicted phases of these elements, in the same method. Most of those were relaxed by a learned potential and then loosely by DFT, which in a few left the potential's cell as it was.", "In our tests the cohesive energies of 22 transition metals missed by 0.4 eV per atom on average, and a compound carries its elements' errors in proportion.", "The states at the Fermi level are averaged over about 0.1 eV.", "A label such as Fe1 counts that element's sites, in the structure's order.", "The formation energy is relative to antiferromagnetic bcc Cr, ferromagnetic bcc Fe and fcc Rh.", "Our list of phases has no other structure of this formula, so none was compared.", "r²SCAN puts the magnetic metals Cr, Fe and Co too low in energy beside many of their compounds, so one that has been made can seem unstable, most of all where that element is among its competing phases. In our tests, the formation energies of CoSb, Co₂P, Zr₂Co, HfCo₂, FeGe, FeSi and Cr₃Si lay about 0.1 to 0.2 eV per atom above measured ones, but those of Pt's alloys with Cr or Fe (CrPt₃, FePt, FePt₃ and Fe₃Pt) lay about as far below.", "The calculation leaves out spin–orbit coupling, which is strong on Rh, and can change or remove the moments, and with them the order and any gap.", "r²SCAN can give a metal moments that are too large, or that the real one lacks, and can choose the wrong order."], "structure": {"cell": {"a": 2.991, "c": 15.102}, "sites": [["Cr", "1a", 0, 0, 0], ["Fe", "2g", 0, 0, 0.2008], ["Fe", "2g", 0, 0, 0.4005], ["Rh", "1d", 0.5, 0.5, 0.5], ["Rh", "2h", 0.5, 0.5, 0.1037], ["Rh", "2h", 0.5, 0.5, 0.3016]], "relaxed_in": "r²SCAN", "before_relaxation": {"source": "a calculated one from the Alexandria database", "space_group": "P4/mmm", "cell": {"a": 3.089, "c": 14.202}, "sites": [["Cr", "1a", 0, 0, 0], ["Fe", "2g", 0, 0, 0.1987], ["Fe", "2g", 0, 0, 0.3962], ["Rh", "1d", 0.5, 0.5, 0.5], ["Rh", "2h", 0.5, 0.5, 0.0974], ["Rh", "2h", 0.5, 0.5, 0.2976]]}}, "values": {"formation_energy_eV_per_atom": -0.19, "energy_above_hull_meV_per_atom": 28, "cohesive_energy_eV_per_atom": 5.13, "band_gap_eV": 0.0, "states_at_fermi_level_per_eV_per_atom": 0.7, "unenhanced_sommerfeld_coefficient_mJ_per_K2_per_mol_of_atoms": 1.64, "density_g_per_cm3": 9.71, "volume_Å3_per_atom": 13.51, "magnetic_order": "ferromagnetic", "kind_of_order_is_decided_in_this_method": true, "net_moment_μB_per_formula_unit": 21.24, "dimensions_of_bonding": 3, "is_polar": false, "nearest_neighbours_Å": {"Fe–Rh": 2.57, "Cr–Rh": 2.63}, "neighbours": {"Cr": "8 Rh at 2.63 Å, 4 Cr at 2.99 Å and 2 Fe at 3.03 Å", "Fe1": "8 Rh (4 at 2.57 and 4 at 2.61 Å), 5 Fe (4 at 2.99 and 1 at 3.01 Å) and 1 Cr at 3.03 Å", "Fe2": "8 Rh at 2.59 Å and 6 Fe (4 at 2.99 and 2 at 3.01 Å)", "Rh1": "8 Fe at 2.59 Å and 6 Rh (4 at 2.99 and 2 at 3.00 Å)", "Rh2": "4 Fe at 2.57 Å, 4 Cr at 2.63 Å and 6 Rh (5 at 2.99 and 1 at 3.13 Å)", "Rh3": "8 Fe (4 at 2.59 and 4 at 2.61 Å) and 6 Rh (5 at 2.99 and 1 at 3.00 Å)"}, "lowest_mixture_of_other_formulas": [{"formula": "FeRh", "space_group": "Pm-3m", "share_of_atoms": 0.8, "formation_energy_eV_per_atom": -0.235, "structure_is_from": "the Materials Project"}, {"formula": "CrRh", "space_group": "P4/mmm", "share_of_atoms": 0.2, "formation_energy_eV_per_atom": -0.15, "structure_is_by_analogy": true}], "energy_above_that_mixture_meV_per_atom": 28}, "run_times": {"relaxation_and_ground_state": ["The learned potential PET-OMat, first guess at the structure, which DFT may not use (10 atoms): 8 s on 4 vCPUs (Intel Xeon).", "r²SCAN single point, 9 runs (10 atoms): from 9 s (64 k-points, spin-polarised) to 28 s (432 k-points, spin-polarised, light settings) on 4 vCPUs, summing to 2.5 min.", "r²SCAN single point, 23 runs (spin-polarised): from 11 s (20 atoms, 144 k-points, light settings) to 54 s (40 atoms, 108 k-points, light settings) on 16 vCPUs, summing to 6.9 min.", "r²SCAN relaxation, 4 runs (spin-polarised): from 15 s (10 atoms, 324 k-points, 6 steps) to 46 s (20 atoms, 140 k-points, 8 steps) on 16 vCPUs (AMD EPYC), summing to 99 s.", "r²SCAN single point with band energies (10 atoms, 676 k-points, bands at 169 k-points, spin-polarised): 24 s on 16 vCPUs (AMD EPYC).", "Together these used 2.6 vCPU-hours."]}}